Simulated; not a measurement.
{"formula": "CdO", "space_group": "P4_2/mnm", "property": "electric field gradients and quadrupole couplings", "method": {"name": "r²SCAN", "program": "dft", "known_error": "In our tests on 74 crystals, 83 quadrupole couplings of various elements lay typically 10% from the measured ones, and within 25% four times in five, though small ones can be far off."}, "notes": ["The gradients are for atoms at rest. Vzz is the tensor's principal value of largest size. A coupling is the size of eQVzz/h, for the isotope's tabulated quadrupole moment Q (Stone, IAEA, INDC(NDS)-0833, 2021).", "The remaining notes are on the crystal's structure and ground state.", "The gap of an oxide of Zn, Cd, In or tetravalent Sn in r²SCAN is often half the real one."], "structure": {"cell": {"a": 6.09, "c": 3.662}, "sites": [["Cd", "4f", 0.1869, 0.1869, 0], ["O", "4g", 0.1794, 0.8206, 0]], "relaxed_in": "r²SCAN", "starting_structure": "a calculated one from the Alexandria database"}, "values": {"sites": {"Cd": {"Vzz_1e21_V_per_m2": 8.8, "asymmetry": 0.12}, "O": {"Vzz_1e21_V_per_m2": 1.63, "asymmetry": 0.79, "Vzz_axis": "along c", "isotope": "17O", "quadrupole_coupling_size_MHz": 1.01, "highest_NQR_line_MHz": 0.277}}}, "ground_state": {"method": "r²SCAN", "program": "dft", "energy_above_hull_meV_per_atom": 107, "magnetic_order": "none"}, "notes_on_the_results": {"notes": ["By Löwdin's projections, O's p orbital along the axis of Vzz holds 1.75 electrons, and the two across it 1.79 each on average. These counts move charge from anions to cations, so they compare only between sites with like neighbours, and to about 0.03 electron. In our tests an imbalance of under 0.2 electron followed the gradient poorly.", "The remaining notes are on the crystal's structure and ground state.", "The crystal lies 107 meV per atom above another structure of this formula, a measured one (COD 9006671) in space group Fm-3m."]}, "run_times": {"this_property": ["r²SCAN single point with electric field gradients (8 atoms, 252 k-points): 4 s on 4 vCPUs (AMD EPYC).", "r²SCAN single point (8 atoms, 252 k-points): 8 s on 4 vCPUs (AMD EPYC).", "Together these used 48 vCPU-seconds."]}}